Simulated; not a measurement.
{"formula": "TlCuIrBr6", "space_group": "C2", "property": "band gap", "method": {"name": "HSE06, without phonons or spin–orbit coupling", "program": "dft", "known_error": "In our tests on 44 magnetic insulators of 3d metals, HSE06 missed the measured gap, mostly an edge of absorption, by 0.7 eV on average, and was usually too wide."}, "notes": ["The least direct gap is taken within one spin.", "Spin–orbit coupling, which is left out, may narrow this gap.", "In our tests on 202 insulators with thallium, it took 0.15 eV off the gap in the median, and up to 1.0.", "HSE06's band edges were sought on its k-mesh, at points where the ground state's bands lie at or near their edges, and where its own levels pointed to a narrower gap. So a place that symmetry doesn't fix is usually taken from those bands, and is only rough.", "HSE06 with spin–orbit coupling isn't set up here for magnets.", "Coordinates of k are in the reciprocal axes of the conventional cell.", "The remaining notes are on the crystal's structure and ground state.", "r²SCAN binds monovalent Cu in halides too weakly against divalent Cu and the metal, by 0.3 to 0.5 eV for each Cu atom in our tests against measurement. So it makes the real CuCl, CuBr and CuI unstable, and halides with less Cu too stable.", "r²SCAN+rVV10 can choose the wrong magnetic order, or give one to a crystal that really has none."], "caution": "The crystal's structure or ground state is in some doubt; see the notes after the results.", "structure": {"cell": {"a": 6.718, "b": 11.066, "c": 7.152, "beta": 92.13}, "sites": [["Tl", "2a", 0, 0, 0], ["Cu", "2b", 0, 0.6764, 0.5], ["Ir", "2b", 0, 0.3422, 0.5], ["Br", "4c", 0.1327, 0.5107, 0.7017], ["Br", "4c", 0.1637, 0.1936, 0.7161], ["Br", "4c", 0.1929, 0.8316, 0.6811]], "relaxed_in": "r²SCAN+rVV10", "starting_structure": "a calculated one from the Alexandria database"}, "values": {"band_gap_eV": 1.22, "gap_type": "indirect", "valence_top_at": "near k = (0.4, 0.73, −0.23)", "conduction_bottom_at": "near k = (0, 0.33, 0)", "least_direct_gap_eV": 1.3, "least_direct_gap_at": "near k = (0.28, 0.57, −0.21)", "band_gap_with_spin_orbit_eV": null, "sizes_of_the_largest_moments_within_atomic_spheres_μB": {"Cu": 0.58}}, "ground_state": {"method": "r²SCAN+rVV10", "program": "dft", "energy_above_hull_meV_per_atom": 59, "band_gap_eV": 0.18, "band_gap_with_spin_orbit_eV": 0.0, "magnetic_order": "ferromagnetic", "kind_of_order_is_decided_in_this_method": false}, "notes_on_the_results": {"notes": ["Both edges belong to the minority spin.", "The remaining notes are on the crystal's structure and ground state.", "The crystal's relaxation began in space group P312 with 9 atoms in the primitive cell, and didn't keep that symmetry.", "The magnetic order is undecided, since the lowest states are too close to rank with confidence."]}, "run_times": {"this_property": ["HSE06 single point with band energies, 3 runs (9 atoms, 32 k-points, spin-polarised): from 37 s (bands at 5 k-points) to 71 s (bands at 15 k-points) on 16 vCPUs (Intel Xeon), summing to 3.0 min."]}}